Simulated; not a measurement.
{"fragment": "Cu(dmap)", "formula": "CuC5H12NO", "covered_by": "O*, 20 in the cell, or 10.9 a nm²", "abbreviations": {"dmap": "1-dimethylamino-2-propoxide, C5H12NO"}, "face": "θ-CuAl₂(001)", "about": "Part of a network of reactions for the thermal atomic layer deposition of CuAl2 on itself. The slab was cut from the crystal at rev-vdW-DF2's lattice (a = 6.044, c = 4.870 Å), and is 7.1 Å thick, with its lowest 55% of atoms held and Al outermost. In rev-vdW-DF2 it had the lowest surface energy of 29 endings of 9 low-index faces that aren't polar, each in its smallest cell, at chemical potentials midway between those of the film's equilibria with its two neighbouring solids. In rev-vdW-DF2's tests of this slab with Cl, CO and an adatom, a finer k-mesh than the energies' moved an energy of adsorption by up to 0.07 eV (5.8%), a wider cell (where the site was the same) by 0.02 eV (1.8%), and more held layers by 0.10 eV (8.0%), where the percentages are of those energies' mean size. The film is taken to be this form of the crystal, though it may grow in another, or be amorphous.", "method": "Plane-wave PAW DFT in our DFT code. rev-vdW-DF2 made the structures and vibrations, from starts that learned potentials proposed, and r²SCAN+rVV10, optB88-vdW and RPBE are single points on those structures. optB88-vdW is close kin to rev-vdW-DF2, so their agreement shows little. RPBE has no dispersion, so it binds large fragments too weakly, to the slab and to each other. A star marks what is adsorbed. Energies are electronic, with no zero-point energy unless they say so. PET-MAD ran with D3 dispersion. The slab is Al80Cu30, with its lowest 60 atoms held, in a cell of 1.83 nm² by 27.5 Å, with a dipole correction. Its k-mesh is 2×2 shifted for structures and 3×3 for energies, which are extrapolated from a Gaussian smearing of 0.2 eV. Each energy had a search for lower electronic states. rev-vdW-DF2's also tested for a magnet, and the other methods have spin only where it found one. In a bond or a structure the slab's atoms are marked (s) and the layer's (l), and z is from the slab's highest atom under the layer alone. Atoms count as bonded within 1.22 times the sum of their covalent radii plus 0.1 Å, and hollows of different stacking aren't told apart. Wavenumbers are with the slab held still, so by the reduced mass the stretch of a bond to one of its atoms is too low, by up to about half where that atom is much the lighter. The layer is held still too, so the stretch of a heavy atom's bond to one of its light atoms can be several times too low. The layer's copies are spectators, and whatever the equation names is added to them. Every structure has that same count, which stay whole on the slab but are arranged anew, and its energy is taken against the layer alone, as its own search arranged it, which needn't be the lowest way. What is added can squeeze the spectators into the rest of a small cell, which can cost more than on a wide face at this coverage. Only a metal atom that is added, bare or in a complex, may bond to spectators, and not if one of its ligands is their like. Any other bond to one counts as another species, and so as another step. Whether such a layer would form, or last at a process's temperature, isn't tested here.", "the_layer_alone_in_rev-vdW-DF2": {"copies_by_their_bonds": {"O to 3 Al": 16, "O to 2 Al and 1 Cu": 3, "O to 4 Al": 1}, "copies_under_a_slab_atom": 1, "it_rebuilds_the_face": "It moves atoms of the slab by up to about 1.0 Å."}, "known_errors": ["Against 9 binding energies of H, O and small molecules on Ru, Rh and Ir, derived from measurements, the mean absolute error was 0.33 eV (29% of the mean size) in rev-vdW-DF2, 0.49 (43%) in r²SCAN+rVV10, 0.33 (29%) in optB88-vdW and 0.29 (25%) in RPBE. In rev-vdW-DF2, all of them were too strong. RPBE's error is mostly that of NH₃ and two alkanes, which it binds too weakly or not at all. In rev-vdW-DF2, 7 differences between them of over 0.2 eV (0.61 on average) were 25% off, and 100% had the right sign. So rev-vdW-DF2 missed our pass mark (0.2 eV and 25%, with differences under 50% off and 85% right in sign). Trends between faces are barely tested. No measured case had a halogen, a precursor or a large ligand, or was on Mo or a compound.", "In all 26 whole reactions that were checked against tabulated enthalpies (of metal halides, carbonyls and RuO₄), all four methods put the way from the gaseous precursor to the film too far uphill, by a mean 1.6 to 1.9 eV a molecule (47% to 57% of the mean size). Their spread doesn't show this error, and how it's shared among the steps is unknown.", "That check is of clean faces. Among spectators only two values were checked, water's binding among O on Ru and CO's barrier to burning among O on Rh (with 0.44 of a layer, against the measured 0.5), and the mean absolute error was 0.18 eV (20% of the mean size) in rev-vdW-DF2, 0.33 (37%) in r²SCAN+rVV10, 0.18 (21%) in optB88-vdW and 0.27 (30%) in RPBE. These are too few for a pass.", "A lower arrangement may exist. A fragment that is no step's reactant has seldom had such a start.", "Of 161 random states and tops on covered faces, a search twice as long from another seed found one lower by over 0.1 eV for 29 (18%), by 1.12 eV at most, and only a higher one for 25. It found one for 1 of the 2 that had none.", "In 14 random cases with no spin in the narrower cells, VASP's r²SCAN+rVV10 gave the saddles' heights over their two ends within 0.008 eV of this program's on average (1.0% of their mean size), and 0.04 eV at worst."], "search": "The learned potential PET-MAD relaxed 122 starts, and then 64 changes to the lowest. Some were set aside, as one of the slab's atoms left its site (13 starts); two spectators came within bonding distance (1 start). Another learned potential relaxed the lowest again. DFT relaxed 4 of the proposed structures.", "reaction": "Cu(solid) + 5 CH4(g) + H2O(g) + NH3(g) → Cu(dmap)* + 6.5 H2(g)", "its_energy_eV": {"covered": {"rev-vdW-DF2": 2.66, "r²SCAN+rVV10": 3.1, "optB88-vdW": 2.29, "RPBE": 4.88, "range": "2.59 eV, 80% of their mean size (0.81 eV without RPBE)", "signs": "agree"}, "clean": {"rev-vdW-DF2": 2.63, "r²SCAN+rVV10": 2.96, "optB88-vdW": 2.46, "RPBE": 4.87}}, "rise_from_the_clean_face_eV": {"rev-vdW-DF2": 0.03, "r²SCAN+rVV10": 0.14, "optB88-vdW": -0.17, "RPBE": 0.01, "range": "0.31 eV, of values near zero (0.31 eV without RPBE)", "signs": "differ"}, "in_rev-vdW-DF2": {"bonded": "Cu to 3 Al and 1 Cu; O to 1 Al", "bonded_on_the_clean_face": "Cu to 4 Al and 1 Cu; O to 2 Al", "bonds_to_the_slab_Å": {"Cu1–Al(s)": [2.44, 2.61, 2.98], "Cu1–Cu(s)": [2.54], "O8–Al(s)": [1.75]}, "own_bonds_Å": {"C2–C6": 1.52, "C6–O8": 1.42, "C6–C9": 1.52, "Cu1–N12": 2.15, "C9–N12": 1.49, "N12–C13": 1.48, "N12–C17": 1.48}, "bader_charge_e": -0.82, "bader_charges_e": {"Cu1": -0.15, "C2": 0.02, "C6": 0.53, "O8": -1.32, "C9": 0.3, "N12": -0.94, "C13": 0.3, "C17": 0.29}, "work_function_eV": {"the_layer_alone": 4.26, "with_it": 3.46}, "to_the_nearest_spectators_Å": ["O8–O(l) 2.72", "Cu1–O(l) 2.97", "H19–O(l) 3.23"], "structure_Å": "Cu1 0.00 0.00 0.79; C2 1.61 -2.20 4.27; H3 1.07 -2.36 5.21; H4 2.52 -1.61 4.47; H5 1.92 -3.18 3.88; C6 0.74 -1.48 3.25; H7 -0.16 -2.10 3.05; O8 1.45 -1.26 2.04; C9 0.33 -0.10 3.73; H10 -0.14 -0.13 4.73; H11 1.25 0.51 3.79; N12 -0.59 0.57 2.77; C13 -1.98 0.16 3.06; H14 -2.67 0.68 2.38; H15 -2.25 0.42 4.10; H16 -2.10 -0.92 2.92; C17 -0.48 2.04 2.94; H18 0.53 2.37 2.67; H19 -1.21 2.53 2.30; H20 -0.67 2.32 4.00; Cu(s) -0.16 -0.44 -1.71; Al(s) -2.24 0.33 -0.51; Al(s) 1.46 1.25 -0.72; Al(s) 1.86 -2.33 0.72; O(l) 3.12 -1.39 -0.10; O(l) -2.54 -1.40 0.18; O(l) -0.39 4.90 0.25"}, "notes": ["Some of the clean face's values are from a cell of another width.", "Cu(dmap)* is bound differently on the clean face (Cu to 4 Al and 1 Cu; O to 2 Al), so the two faces' values are of unlike states."], "doubts": ["Some of these results are doubtful; see the notes after them."], "notes_on_the_results": {"doubts": ["Cu(dmap)*, with the layer, moves an atom of the slab by about 1.66 Å, so it doesn't simply lie on the face as that was cut."]}, "run_times": ["a search for a fragment's layers with the learned potential PET-MAD (145 atoms): 3,817 s on 16 vCPUs (AMD EPYC).", "anneals by molecular dynamics, and relaxations with a learned potential, and not DFT (130 atoms): 143 s on one shared H100.", "relaxations with a learned potential, and not DFT, 2 runs (130 to 150 atoms): 1 s each on one shared H100.", "rev-vdW-DF2 relaxation of a slab in our DFT code, 9 runs (130 to 150 atoms): 97 to 1,291 s each on 16 vCPUs (AMD EPYC, Intel Xeon).", "rev-vdW-DF2 single point on a slab in our DFT code, with a search for lower electronic states, 6 runs (130 to 150 atoms): 39 to 751 s each on 16 vCPUs (AMD EPYC, Intel Xeon).", "a search for a fragment's poses with the learned potential PET-MAD (130 atoms): 1,224 s on 16 vCPUs (Intel Xeon).", "a search for a fragment's poses among spectators with the learned potential PET-MAD (150 atoms): 2,090 s on 16 vCPUs (Intel Xeon).", "r²SCAN+rVV10 single point on a slab in our DFT code, with a search for lower electronic states, 3 runs (130 to 150 atoms): 437 to 533 s each on 16 vCPUs (AMD EPYC, Intel Xeon).", "optB88-vdW single point on a slab in our DFT code, with a search for lower electronic states, 3 runs (130 to 150 atoms): 98 to 118 s each on 16 vCPUs (AMD EPYC).", "RPBE single point on a slab in our DFT code, with a search for lower electronic states, 3 runs (130 to 150 atoms): 82 to 221 s each on 16 vCPUs (AMD EPYC, Intel Xeon).", "rev-vdW-DF2 force constants of an adsorbate by finite differences in our DFT code, 4 runs (150 atoms): 769 to 1,464 s each on 16 vCPUs (AMD EPYC)."]}